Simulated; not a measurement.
{"material": "amorphous SiO₂/largely crystalline HfO₂ with an oxide layer of 50% Eu and 50% Rb", "family": "dipole layers between amorphous silica and largely crystalline hafnia", "design": {"dopant": "Eu", "codopant": "Rb", "share": 50}, "added_cations_1e14_per_cm2": {"Eu": 3.63, "Rb": 3.63}, "method": "Learned potentials made this structure. NEP89 quenched the two films, and PET-MAD relaxed them, and then, with every mass set to 25 u, melted the middle of the stack at 5000 K, held it at 3200 K for 4.5 ps, cooled it to 1400 K in 9 ps and then to 100 K, and relaxed it. r²SCAN in VASP at 420 eV (PAW, Γ point, dipole correction) then relaxed it for up to 12 steps, towards 0.12 eV/Å. Atoms tagged 0 stayed where the potentials put them, and those tagged 2 moved as one body. A threshold shift is the vacuum step of a blank, which is the same stack with a layer of HfO₂, less this stack's. The learned potential is poor for open 4f shells, so it melted Y in place of Eu, and only the DFT relaxation tells the two apart. There Eu is trivalent, with its 4f electrons held in the core, so their levels are left out of the gap. Our DFT code has no PAW file of Eu, Gd or Yb with 4f in the core, so VASP calculated these cells. The undoped ones are our DFT code's.", "check_against_measurements": "This method missed its check: for six elements, differences between mean shifts were 0.32 V off, where 0.25 was allowed and predicting no change gives 0.44. That supports a large change's direction, and not its size. The other quantities are unchecked. No measured shift was compared for Eu. No measured shift was compared for Rb.", "limits": "There is no silicon channel, gate metal or fixed charge, and the layer was put at the interface by hand. The potentials have no explicit long-range electrostatics. PET-MAD's energies favour large dipoles more than r²SCAN's do, so it probably exaggerates differences between layers. The slab's free faces can set its gap. The melt's height is fixed by an assumed volume for each oxide, which the added thickness mostly repeats.", "note": "This is one small glass. Its step scatters from glass to glass by 0.6 to 1.2 V, depending on the layer, so only the mean of many is a prediction. A state's shares are of its weight inside VASP's PAW spheres, and another division would give other shares.", "zero_of_the_shifts": "The blank only adds HfO₂ to HfO₂, which should shift nothing, yet its vacuum step lies 0.26 ± 0.05 V from that of the stack with no layer, for an unknown cause. So the zero of these shifts is unsure by about that much, and those from the blank were mostly more negative than the measured ones.", "threshold_shift_of_all_cells_V": {"mean": -1.35, "standard_error": 0.097, "cells": 124, "mean_from_the_stack_with_no_layer": -1.085}, "r2SCAN": {"vacuum_step_hafnia_less_silica_eV": 0.115, "slab_gap_eV": 3.975, "highest_filled_state_shares": {"Si": 0.0, "O": 0.9, "Hf": 0.05, "Rb": 0.0, "Eu": 0.04}, "lowest_empty_state_shares": {"Si": 0.37, "O": 0.52, "Hf": 0.02, "Rb": 0.03, "Eu": 0.07}, "threshold_shift_V": -1.382, "largest_force_left_eV_per_angstrom": 0.123, "dopants": {"Eu": {"effective_coordination_number": 4.81, "oxygen_bond_angstrom": 2.277, "share_of_its_oxygens_on_Si": 0.44, "share_of_its_oxygens_on_Hf": 0.5}, "Rb": {"effective_coordination_number": 6.28, "oxygen_bond_angstrom": 2.987, "share_of_its_oxygens_on_Si": 0.62, "share_of_its_oxygens_on_Hf": 0.38}}, "Si_O_Si_bridges": 43, "oxygens_on_one_Si": 10, "O_O_bonds": 0}, "structure_from_the_learned_potentials": {"cell_angstrom": [10.5, 10.5, 29.0], "elements": "Si O Si O O O O O O Si O O Si O O O Si O O O Si O O O Si O O O O O Si O Si Si Si Si Si Si O O O O O Si Si O O O Si O O Si O Si Si O O Si O Si O O O O Si O O O O O Si O O O O Hf O O O O Hf O O Hf O Hf Hf O O O O O Hf O Hf O Hf O Hf Hf Hf O Hf O Hf O Hf O Hf O O Hf O O Hf O Hf O O O O O O Hf Hf Hf Hf O O O O Hf O O O O O O O O O Hf O O O O O Rb Rb O Eu Eu Rb Eu Eu Rb O O O O", "tags": "1101011001111011100000001111101011110001110010010010100110011011100100011222211212221212111121121112121222112221121122111211122112222222111122121111111111111111", "positions_angstrom": [[9.754, 5.551, 11.603], [10.159, 6.958, 10.81], [9.562, 9.841, 6.35], [4.413, 7.469, 11.436], [8.583, 8.67, 5.742], [8.228, 10.389, 11.836], [0.034, 4.211, 11.074], [3.155, 3.699, 7.905], [9.185, 4.072, 5.645], [3.953, 5.866, 11.417], [7.028, 8.431, 10.53], [1.546, 0.044, 14.224], [6.364, 7.652, 9.267], [2.905, 9.26, 7.637], [2.903, 5.588, 12.568], [6.596, 3.345, 10.137], [3.226, 8.681, 9.103], [1.441, 1.63, 7.34], [7.373, 2.01, 5.824], [2.531, 6.176, 7.355], [7.741, 3.559, 6.276], [5.068, 5.57, 7.634], [2.299, 7.861, 5.414], [6.284, 1.317, 8.096], [0.521, 8.357, 10.662], [1.509, 2.732, 9.66], [4.767, 8.036, 8.921], [9.538, 7.05, 18.304], [7.025, 8.547, 13.347], [8.574, 0.166, 7.366], [7.027, 9.27, 11.929], [7.752, 3.458, 7.931], [4.188, 9.059, 11.662], [7.272, 2.356, 9.014], [9.112, 6.183, 16.941], [9.283, 0.46, 10.712], [7.122, 0.737, 6.839], [2.515, 6.272, 5.737], [0.587, 4.054, 7.36], [3.446, 9.165, 13.099], [1.955, 2.629, 12.356], [3.537, 5.491, 9.822], [2.121, 0.061, 5.436], [1.067, 1.28, 5.771], [6.714, 4.922, 10.699], [4.037, 5.784, 5.26], [10.129, 0.573, 5.437], [1.809, 8.019, 9.661], [3.575, 5.255, 8.189], [0.416, 9.106, 6.861], [5.39, 5.036, 11.661], [7.108, 8.424, 6.44], [8.145, 5.153, 11.42], [5.492, 5.781, 6.074], [1.964, 9.177, 6.311], [10.089, 9.64, 10.125], [5.522, 9.972, 11.856], [1.657, 3.068, 8.077], [7.347, 8.009, 8.0], [0.863, 2.805, 11.189], [6.564, 6.076, 9.588], [6.373, 9.893, 6.281], [3.481, 9.738, 10.352], [10.297, 1.543, 11.369], [1.818, 9.106, 13.548], [0.985, 2.749, 5.062], [1.237, 5.369, 5.189], [8.368, 1.393, 9.708], [6.233, 7.219, 5.808], [6.572, 4.59, 5.748], [0.334, 4.105, 5.759], [1.529, 7.845, 14.462], [9.893, 9.722, 17.986], [2.318, 8.269, 22.117], [0.555, 3.336, 23.932], [4.066, 7.156, 22.404], [5.812, 5.749, 21.918], [4.832, 0.656, 14.635], [4.073, 1.424, 20.182], [7.571, 0.529, 23.869], [6.002, 0.366, 19.867], [4.062, 3.34, 23.931], [0.561, 0.527, 23.875], [4.06, 1.905, 22.406], [0.548, 6.958, 20.344], [0.566, 7.153, 22.411], [9.248, 5.636, 19.843], [7.558, 3.339, 23.928], [8.729, 4.758, 17.699], [0.533, 1.712, 20.302], [9.349, 2.033, 18.198], [4.201, 2.537, 16.389], [9.309, 4.488, 23.506], [4.025, 4.329, 20.095], [5.814, 5.549, 19.789], [2.305, 0.492, 21.921], [9.437, 0.482, 19.586], [7.528, 6.909, 20.224], [5.817, 1.35, 16.249], [2.308, 4.488, 23.506], [2.144, 0.564, 19.811], [5.81, 3.02, 22.111], [0.661, 8.376, 18.808], [4.059, 5.78, 23.872], [0.556, 1.902, 22.403], [4.073, 8.588, 23.932], [7.102, 8.432, 18.008], [2.508, 9.449, 18.611], [5.812, 4.49, 23.5], [7.566, 8.588, 23.93], [5.817, 8.272, 22.109], [3.898, 7.955, 18.173], [0.455, 4.552, 19.481], [9.31, 5.748, 21.925], [2.298, 5.519, 19.722], [1.331, 3.398, 15.353], [9.32, 9.741, 23.501], [9.32, 8.27, 22.117], [4.02, 6.908, 20.156], [7.253, 2.645, 16.226], [6.619, 9.798, 16.484], [0.571, 8.585, 23.938], [7.7, 9.727, 19.478], [3.998, 3.002, 18.469], [7.584, 3.055, 18.375], [7.562, 1.904, 22.4], [5.819, 9.738, 23.501], [7.64, 4.359, 19.985], [2.115, 6.948, 18.243], [5.814, 0.496, 21.918], [7.558, 5.781, 23.878], [7.566, 7.156, 22.405], [4.063, 0.529, 23.874], [2.308, 3.016, 22.12], [9.315, 0.495, 21.914], [2.303, 5.744, 21.922], [0.535, 9.726, 20.246], [5.294, 9.334, 18.812], [5.773, 6.89, 18.216], [5.771, 4.16, 18.25], [0.56, 5.777, 23.882], [2.318, 9.738, 23.506], [5.884, 1.603, 18.286], [9.309, 3.023, 22.112], [1.057, 8.886, 12.097], [7.605, 1.682, 20.199], [4.254, 7.963, 16.238], [9.409, 9.184, 15.095], [9.118, 3.121, 14.2], [2.25, 1.832, 18.255], [0.73, 3.351, 17.596], [5.315, 9.056, 14.75], [4.14, 2.023, 10.593], [2.636, 1.911, 14.505], [1.318, 5.681, 14.35], [5.595, 5.281, 15.799], [10.342, 5.866, 15.997], [2.651, 4.412, 17.984], [7.877, 7.129, 16.467], [10.073, 5.66, 13.156]]}, "structure_after_r2SCAN": {"cell_angstrom": [10.5, 10.5, 29.0], "elements": "Si O Si O O O O O O Si O O Si O O O Si O O O Si O O O Si O O O O O Si O Si Si Si Si Si Si O O O O O Si Si O O O Si O O Si O Si Si O O Si O Si O O O O Si O O O O O Si O O O O Hf O O O O Hf O O Hf O Hf Hf O O O O O Hf O Hf O Hf O Hf Hf Hf O Hf O Hf O Hf O Hf O O Hf O O Hf O Hf O O O O O O Hf Hf Hf Hf O O O O Hf O O O O O O O O O Hf O O O O O Rb Rb O Eu Eu Rb Eu Eu Rb O O O O", "tags": "1101011001111011100000001111101011110001110010010010100110011011100100011222211212221212111121121112121222112221121122111211122112222222111122121111111111111111", "positions_angstrom": [[9.721, 5.616, 11.389], [10.082, 7.004, 10.555], [9.562, 9.841, 6.35], [4.382, 7.524, 11.393], [8.583, 8.67, 5.742], [8.222, 10.398, 11.764], [-0.089, 4.239, 10.826], [3.155, 3.699, 7.905], [9.185, 4.072, 5.645], [3.936, 5.918, 11.402], [6.996, 8.457, 10.472], [1.377, 0.238, 13.994], [6.34, 7.654, 9.238], [2.905, 9.26, 7.637], [2.917, 5.665, 12.575], [6.538, 3.365, 10.119], [3.238, 8.698, 9.09], [1.441, 1.63, 7.34], [7.373, 2.01, 5.824], [2.531, 6.176, 7.355], [7.741, 3.559, 6.276], [5.068, 5.57, 7.634], [2.299, 7.861, 5.414], [6.284, 1.317, 8.096], [0.467, 8.397, 10.544], [1.523, 2.725, 9.64], [4.758, 8.026, 8.877], [9.352, 7.532, 17.85], [7.067, 8.527, 13.27], [8.574, 0.166, 7.366], [7.04, 9.263, 11.874], [7.752, 3.458, 7.931], [4.147, 9.11, 11.617], [7.231, 2.375, 9.011], [8.761, 6.675, 16.561], [9.271, 0.483, 10.646], [7.122, 0.737, 6.839], [2.515, 6.272, 5.737], [0.587, 4.054, 7.36], [3.316, 9.311, 12.972], [1.819, 2.841, 12.299], [3.529, 5.521, 9.812], [2.121, 0.061, 5.436], [1.067, 1.28, 5.771], [6.674, 4.944, 10.666], [4.037, 5.784, 5.26], [10.129, 0.573, 5.437], [1.818, 8.052, 9.635], [3.575, 5.255, 8.189], [0.416, 9.106, 6.861], [5.373, 5.087, 11.648], [7.108, 8.424, 6.44], [8.105, 5.191, 11.359], [5.492, 5.781, 6.074], [1.964, 9.177, 6.311], [10.057, 9.69, 9.989], [5.517, 9.963, 11.879], [1.657, 3.068, 8.077], [7.347, 8.009, 8.0], [0.776, 2.879, 11.098], [6.531, 6.084, 9.547], [6.373, 9.893, 6.281], [3.523, 9.8, 10.276], [10.277, 1.572, 11.295], [1.694, 9.268, 13.435], [0.985, 2.749, 5.062], [1.237, 5.369, 5.189], [8.338, 1.429, 9.684], [6.233, 7.219, 5.808], [6.572, 4.59, 5.748], [0.334, 4.105, 5.759], [1.381, 8.088, 14.434], [9.473, 10.181, 17.632], [1.993, 8.917, 21.648], [0.23, 3.984, 23.463], [3.742, 7.804, 21.935], [5.487, 6.397, 21.449], [4.685, 1.099, 14.26], [3.742, 2.04, 19.73], [7.246, 1.177, 23.4], [5.671, 0.948, 19.443], [3.738, 3.988, 23.461], [0.236, 1.175, 23.406], [3.735, 2.553, 21.936], [0.234, 7.578, 19.903], [0.242, 7.801, 21.941], [8.941, 6.205, 19.413], [7.233, 3.987, 23.459], [8.388, 5.287, 17.394], [0.237, 2.328, 19.766], [8.913, 2.492, 17.789], [3.967, 3.057, 15.984], [8.984, 5.136, 23.036], [3.704, 4.914, 19.652], [5.447, 6.08, 19.359], [1.98, 1.14, 21.451], [9.088, 1.008, 19.19], [7.243, 7.6, 19.656], [5.613, 1.866, 15.867], [1.984, 5.136, 23.036], [1.834, 1.128, 19.369], [5.485, 3.668, 21.641], [0.374, 8.937, 18.395], [3.734, 6.428, 23.402], [0.232, 2.55, 21.934], [3.748, 9.236, 23.463], [6.842, 8.87, 17.865], [2.204, 9.996, 18.211], [5.487, 5.138, 23.03], [7.241, 9.236, 23.461], [5.492, 8.92, 21.64], [3.595, 8.517, 17.79], [0.134, 5.141, 19.174], [8.985, 6.396, 21.455], [1.978, 6.093, 19.295], [0.947, 3.684, 15.166], [8.995, 10.389, 23.032], [8.995, 8.918, 21.648], [3.679, 7.493, 19.737], [6.967, 3.23, 15.856], [6.424, 10.405, 16.236], [0.246, 9.233, 23.468], [7.368, 10.33, 19.214], [3.681, 3.545, 18.026], [7.22, 3.618, 18.024], [7.237, 2.552, 21.93], [5.494, 10.386, 23.031], [7.275, 4.991, 19.607], [1.821, 7.494, 17.817], [5.489, 1.144, 21.449], [7.233, 6.429, 23.408], [7.241, 7.803, 21.935], [3.738, 1.177, 23.404], [1.983, 3.664, 21.651], [8.99, 1.143, 21.445], [1.978, 6.392, 21.453], [0.229, 10.333, 19.801], [5.018, 9.842, 18.478], [5.411, 7.4, 17.826], [5.436, 4.696, 17.829], [0.236, 6.425, 23.413], [1.993, 10.386, 23.036], [5.565, 2.161, 17.874], [8.984, 3.671, 21.643], [0.937, 8.911, 11.997], [7.244, 2.308, 19.782], [3.974, 8.504, 15.884], [9.257, 9.576, 14.832], [8.883, 3.471, 13.936], [2.011, 2.273, 17.733], [0.325, 3.731, 17.377], [5.328, 9.454, 14.549], [4.18, 2.065, 11.063], [2.375, 2.182, 14.446], [1.219, 5.891, 14.314], [5.405, 5.768, 15.298], [9.886, 6.259, 15.545], [2.29, 4.918, 17.595], [7.514, 7.657, 16.198], [10.131, 5.78, 12.894]]}, "run_times": ["melt and quench of 2 cells with the learned potential PET-MAD, 64 runs (160 atoms): 1,997 to 6,272 s each on 4 vCPUs (AMD EPYC, Intel Xeon).", "r²SCAN relaxation in VASP, 124 runs (160 atoms): 859 to 5,820 s each on 16 vCPUs (AMD EPYC, Intel Xeon).", "HSE06 single point in VASP, 4 runs (160 atoms): 1,174 to 1,704 s each on 16 vCPUs (AMD EPYC).", "r²SCAN relaxation in VASP, with no result as it passed its time limit: 24,004 s on 16 vCPUs (AMD EPYC)."]}